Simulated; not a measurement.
{"material": "amorphous B₃₈C₃₁N₂₀H₁₁ at 3.148 g/cm³", "nominal_atomic_percent": {"B": 38.0, "C": 31.0, "H": 11.0, "N": 20.0}, "how_its_cells_were_made": "Learned potentials (NEPs) cooled 6 melts of about 109 atoms (starting temperature 4000 K) at 35 to 140 K/ps, at the stated density. Of several coolings of each, the amorphous one of lowest energy was annealed by the learned potential PET-MAD. The amorphous ones were 6 from NEP89. VASP, in r²SCAN+rVV10 without spin, then relaxed each glass's atoms at 0 K. Springs hindered gas molecules from forming while it was hot. The density is an input. So fast a quench leaves far more dangling bonds than a real film has, and the composition may really crystallise or unmix.", "cell": "Number 1 of 6. One cell's values scatter about the glass's.", "atoms_in_the_cell": {"B": 42, "C": 34, "H": 12, "N": 22}, "structure": {"method": "A learned potential's quench, last relaxed in r²SCAN+rVV10 by our DFT code.", "cubic_cell_side_angstrom": 8.545, "positions_angstrom": {"B": [[4.65, 5.03, 7.25], [0.72, 8.53, 7.2], [8.38, 6.93, 6.98], [4.89, 2.4, 2.07], [1.92, 8.24, 1.5], [1.6, 3.83, 0.58], [7.27, 3.71, 6.17], [5.89, 1.42, 0.87], [0.18, 7.11, 0.05], [3.23, 3.17, 2.44], [5.06, 1.06, 4.36], [7.87, 4.04, 1.92], [3.87, 4.53, 3.43], [0.57, 4.65, 7.2], [4.12, 8.11, 1.0], [5.33, 7.93, 5.99], [5.16, 4.91, 2.35], [1.58, 8.48, 3.49], [5.13, 0.71, 7.85], [2.34, 5.55, 7.27], [3.51, 1.28, 2.02], [3.09, 0.91, 6.18], [0.77, 2.14, 6.33], [7.03, 1.8, 2.92], [5.28, 3.08, 6.83], [2.1, 1.46, 8.42], [8.32, 6.16, 3.75], [6.89, 0.77, 6.67], [2.11, 7.02, 5.96], [3.46, 5.39, 1.88], [2.42, 1.71, 4.15], [1.17, 5.96, 1.87], [6.44, 8.21, 4.0], [6.2, 4.63, 7.01], [0.91, 1.94, 2.03], [8.33, 2.26, 8.12], [4.13, 3.74, 0.49], [6.99, 6.6, 5.86], [8.23, 3.57, 3.85], [8.02, 8.49, 1.98], [6.75, 7.66, 7.12], [6.58, 5.32, 4.29]], "C": [[6.51, 7.52, 0.14], [0.97, 7.93, 4.79], [6.05, 6.1, 0.48], [7.07, 3.02, 4.86], [5.36, 3.77, 1.35], [4.79, 8.04, 3.75], [3.74, 6.55, 0.65], [4.51, 2.94, 5.44], [2.97, 0.61, 0.74], [2.32, 5.76, 4.25], [6.94, 2.37, 0.21], [4.55, 7.11, 4.86], [5.99, 1.91, 7.57], [2.47, 4.26, 4.41], [5.52, 8.51, 0.6], [3.88, 8.32, 2.78], [4.74, 5.9, 8.51], [2.42, 6.14, 2.81], [2.79, 3.31, 6.98], [2.64, 7.6, 2.74], [5.29, 4.59, 3.87], [2.5, 6.63, 8.4], [1.12, 2.15, 4.85], [0.87, 6.02, 6.25], [3.31, 6.42, 5.25], [1.12, 3.6, 4.47], [6.91, 5.0, 8.42], [5.63, 3.23, 4.38], [3.77, 1.65, 4.98], [3.3, 3.93, 5.64], [0.97, 6.32, 4.76], [8.35, 5.37, 8.39], [3.53, 5.32, 6.25], [6.74, 3.78, 0.79]], "H": [[0.34, 1.63, 4.32], [5.51, 7.04, 2.21], [0.82, 4.19, 5.33], [0.21, 6.67, 2.62], [8.51, 8.23, 5.01], [1.34, 0.26, 8.18], [5.12, 6.24, 4.65], [3.84, 7.83, 7.38], [6.88, 6.15, 2.29], [7.21, 1.97, 4.98], [2.57, 7.57, 7.88], [2.49, 0.5, 4.06]], "N": [[6.14, 0.49, 5.29], [6.93, 5.18, 5.77], [7.07, 6.87, 4.34], [7.74, 7.76, 0.82], [8.39, 1.13, 7.01], [7.71, 4.87, 3.32], [0.81, 0.43, 2.22], [2.91, 4.03, 1.27], [2.29, 1.97, 7.03], [0.5, 4.79, 1.18], [5.94, 6.15, 1.93], [7.15, 0.4, 2.97], [1.42, 6.98, 0.77], [4.04, 3.44, 7.69], [1.77, 8.39, 6.07], [1.91, 4.22, 7.71], [4.23, 0.07, 6.89], [1.07, 2.35, 0.54], [2.3, 2.14, 2.7], [5.63, 2.15, 3.37], [8.19, 2.67, 2.56], [8.5, 3.34, 6.92]]}}, "density": {"method": "It's an input.", "g_per_cm3": 3.15}, "pressure": {"method": "The static pressure at that density, in r²SCAN+rVV10 by our DFT code.", "known_error": "It was within 1.5 GPa of VASP's in 19 films. It depends on the quench, and isn't a prediction of a deposited film's stress.", "caution": "Some of these results are doubtful; see the notes after them.", "gpa": 33.2, "notes_on_the_results": {"caution": ["At this density the quenched network is strongly compressed, so the values below aren't those of a film that is free of stress."]}}, "thermal_conductivity": {"method": "Calculated by the harmonic theory of Allen and Feldman, in r²SCAN+rVV10 without spin, by our plane-wave PAW DFT code. That relaxed the cell's atoms again at its volume, to 0.003 eV/Å, and found its force constants by perturbation theory, at 500 eV and the k-point (¼, ¼, ¼). They were interpolated to 4×4×4 wavevectors, with the long-ranged forces of the Born charges. A mode's diffusivity sums its couplings to the others by the heat flux, and we gave that sum's delta function a Gaussian's standard deviation of 2.7 meV, which is four spacings of the lower half of the modes. The modes have Bose–Einstein statistics, and the structure is frozen at every temperature. Anharmonicity, the long free paths of sound waves, any electrons' heat and a film's interfaces are left out.", "known_error": "It failed its check, and can read far too low. For 17 films of silicon nitride, silicon and carbon at room temperature, it gave a median 0.7 of the measured value, and 0.4 to 1.0 for eight in ten. It told them apart no better than one constant does. Hydrogenated silicon came out at a third of the measured value, and a bulk diamond-like carbon at under a tenth. Three carbon films read 0.8 to 1.5 at room temperature, and 0.4 to 0.9 at 100 K.", "cautions": ["Some of these results are doubtful; see the notes after them."], "at_300_k_w_per_m_k": 2.24, "along_x_y_and_z_at_300_k_w_per_m_k": [2.43, 2.09, 2.19], "by_temperature_w_per_m_k": {"100 K": 0.522, "150 K": 1.0, "200 K": 1.47, "250 K": 1.89, "300 K": 2.24, "400 K": 2.76, "500 K": 3.1, "600 K": 3.32}, "notes_on_the_results": {"cautions": ["In this cell, halving or doubling the Gaussian changes the value at 300 K by 21%.", "In this cell, halving or doubling the Gaussian changes the value at 100 K by 56%."]}}, "dielectric_response": {"method": "Perturbation theory in r²SCAN+rVV10 by our DFT code, on a shifted 2×2×2 mesh, with the ions' part from the harmonic modes at Γ. One soft mode can dominate that part in a cell.", "known_error": "These weren't checked against measurements, and defect levels in a quenched cell's gap can inflate them. In 16 cells the electronic constant was a median 7% above that of a method in VASP, and the static one 11%.", "electronic_dielectric_constant": 8.2, "static_dielectric_constant": 11.9, "mean_born_charges_e": {"B": 1.56, "C": -0.61, "H": 0.05, "N": -2.07}}, "run_times": ["r²SCAN+rVV10 relaxation, perturbation theory with a field and Allen–Feldman sums in our DFT code (110 atoms): 419 s on 16 vCPUs (AMD EPYC)."]}